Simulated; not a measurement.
{"formula": "CaNi2(AsO4)2", "space_group": "R-3", "property": "band gap", "method": {"name": "HSE06, without phonons or spin–orbit coupling", "program": "dft", "known_error": "In our tests on 44 magnetic insulators of 3d metals, HSE06 missed the measured gap, mostly an edge of absorption, by 0.7 eV on average, and was usually too wide."}, "notes": ["Whether the gap is direct is judged in the zone of the magnetic cell, which is twice as large as the crystal's primitive cell and folds its bands.", "Excitations within a partly filled d shell can absorb light far below this gap.", "The remaining notes are on the crystal's structure and ground state.", "r²SCAN+U can choose the wrong magnetic order, or give one to a crystal that really has none."], "structure": {"cell": {"a": 4.922, "c": 21.393}, "sites": [["Ca", "3a", 0, 0, 0], ["Ni", "6c", 0, 0, 0.1713], ["As", "6c", 0, 0, 0.4179], ["O", "6c", 0, 0, 0.3407], ["O", "18f", 0.0133, 0.3277, 0.1099]], "relaxed_in": "r²SCAN+U (U = 2.4 eV on Ni)", "starting_structure": "a calculated one from the Open Quantum Materials Database"}, "values": {"band_gap_eV": 4.78, "gap_type": "direct", "least_direct_gap_eV": 4.78, "sizes_of_the_largest_moments_within_atomic_spheres_μB": {"Ni": 1.72}}, "ground_state": {"method": "r²SCAN+U", "program": "dft", "energy_above_hull_meV_per_atom": 61, "band_gap_eV": 3.68, "magnetic_order": "antiferromagnetic"}, "run_times": {"this_property": ["HSE06 single point with band energies (26 atoms, 16 k-points, bands at 6 k-points, spin-polarised): 71 s on 16 vCPUs (AMD EPYC)."]}}